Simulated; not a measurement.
{"formula": "C10H9NO2Se", "space_group": "P-1", "property": "electric field gradients and quadrupole couplings", "method": {"name": "r²SCAN+rVV10", "program": "dft", "known_error": "In our tests on 74 crystals, 83 quadrupole couplings of various elements lay typically 10% from the measured ones, and within 25% four times in five, though small ones can be far off."}, "notes": ["The gradients are for atoms at rest. Vzz is the tensor's principal value of largest size. A coupling is the size of eQVzz/h, for the isotope's tabulated quadrupole moment Q (Stone, IAEA, INDC(NDS)-0833, 2021). A site's number counts its element's sites in the structure's order.", "Our tests had no ²H, and no ¹⁴N in a molecule. Where water or a CH₃, NH₃ or NH₄ group turns, a measured coupling is an average, and can be far smaller.", "The remaining notes are on the crystal's structure and ground state.", "In a crystal of molecules, the gap in r²SCAN+rVV10 was typically 35 to 45% narrower than by G₀W₀ in our tests."], "caution": "Some of these results are doubtful; see the notes after them.", "structure": {"cell": {"a": 6.739, "b": 7.82, "c": 9.505, "alpha": 72.33, "beta": 74.75, "gamma": 71.13}, "sites": [["C", "2i", 0.017, 0.4549, 0.316], ["C", "2i", 0.043, 0.3257, 0.9182], ["C", "2i", 0.1188, 0.4408, 0.7844], ["C", "2i", 0.1112, 0.9787, 0.2802], ["C", "2i", 0.1677, 0.6849, 0.0505], ["C", "2i", 0.1711, 0.2128, 0.0332], ["C", "2i", 0.2282, 0.4651, 0.2815], ["C", "2i", 0.3061, 0.5793, 0.1495], ["C", "2i", 0.3366, 0.9381, 0.2997], ["C", "2i", 0.3935, 0.7847, 0.4365], ["H", "2i", 0.0369, 0.6366, 0.5798], ["H", "2i", 0.2828, 0.4476, 0.7612], ["H", "2i", 0.2952, 0.8207, 0.5398], ["H", "2i", 0.3349, 0.381, 0.3592], ["H", "2i", 0.3584, 0.0689, 0.3046], ["H", "2i", 0.3738, 0.6536, 0.4314], ["H", "2i", 0.4419, 0.9073, 0.196], ["H", "2i", 0.4697, 0.5869, 0.1226], ["H", "2i", 0.4394, 0.2357, 0.5606], ["O", "2i", 0.022, 0.0958, 0.6321], ["O", "2i", 0.3567, 0.2064, 0.0283], ["N", "2i", 0.0501, 0.1115, 0.1524], ["Se", "2i", 0.2332, 0.8522, 0.8657]], "relaxed_in": "r²SCAN+rVV10", "starting_structure": "a measured one from the Crystallography Open Database"}, "values": {"sites": {"C1": {"Vzz_1e21_V_per_m2": 3.05, "asymmetry": 0.11}, "C2": {"Vzz_1e21_V_per_m2": 1.67, "asymmetry": 0.52}, "C3": {"Vzz_1e21_V_per_m2": 3.09, "asymmetry": 0.22}, "C4": {"Vzz_1e21_V_per_m2": 3.7, "asymmetry": 0.9}, "C5": {"Vzz_1e21_V_per_m2": -2.76, "asymmetry": 0.37}, "C6": {"Vzz_1e21_V_per_m2": -2.99, "asymmetry": 0.96}, "C7": {"Vzz_1e21_V_per_m2": 3.32, "asymmetry": 0.1}, "C8": {"Vzz_1e21_V_per_m2": 2.69, "asymmetry": 0.36}, "C9": {"Vzz_1e21_V_per_m2": 1.19, "asymmetry": 0.36}, "C10": {"Vzz_1e21_V_per_m2": 0.81, "asymmetry": 0.39}, "H1": {"Vzz_1e21_V_per_m2": 2.78, "asymmetry": 0.06, "isotope": "2H", "quadrupole_coupling_size_MHz": 0.192, "highest_NQR_line_MHz": 0.147}, "H2": {"Vzz_1e21_V_per_m2": 2.9, "asymmetry": 0.05, "isotope": "2H", "quadrupole_coupling_size_MHz": 0.201, "highest_NQR_line_MHz": 0.153}, "H3": {"Vzz_1e21_V_per_m2": 2.8, "asymmetry": 0.02, "isotope": "2H", "quadrupole_coupling_size_MHz": 0.193, "highest_NQR_line_MHz": 0.146}, "H4": {"Vzz_1e21_V_per_m2": 2.89, "asymmetry": 0.05, "isotope": "2H", "quadrupole_coupling_size_MHz": 0.199, "highest_NQR_line_MHz": 0.152}, "H5": {"Vzz_1e21_V_per_m2": 2.73, "asymmetry": 0.05, "isotope": "2H", "quadrupole_coupling_size_MHz": 0.188, "highest_NQR_line_MHz": 0.144}, "H6": {"Vzz_1e21_V_per_m2": 2.81, "asymmetry": 0.02, "isotope": "2H", "quadrupole_coupling_size_MHz": 0.194, "highest_NQR_line_MHz": 0.147}, "H7": {"Vzz_1e21_V_per_m2": 2.63, "asymmetry": 0.05, "isotope": "2H", "quadrupole_coupling_size_MHz": 0.182, "highest_NQR_line_MHz": 0.139}, "H8": {"Vzz_1e21_V_per_m2": 2.83, "asymmetry": 0.07, "isotope": "2H", "quadrupole_coupling_size_MHz": 0.195, "highest_NQR_line_MHz": 0.15}, "H9": {"Vzz_1e21_V_per_m2": 2.79, "asymmetry": 0.04, "isotope": "2H", "quadrupole_coupling_size_MHz": 0.193, "highest_NQR_line_MHz": 0.146}, "O1": {"Vzz_1e21_V_per_m2": -15.1, "asymmetry": 0.0, "isotope": "17O", "quadrupole_coupling_size_MHz": 9.32, "highest_NQR_line_MHz": 2.8}, "O2": {"Vzz_1e21_V_per_m2": -14.7, "asymmetry": 0.26, "isotope": "17O", "quadrupole_coupling_size_MHz": 9.08, "highest_NQR_line_MHz": 2.69}, "N": {"Vzz_1e21_V_per_m2": -7.57, "asymmetry": 0.35, "Vzz_axis": "at 89° to its shortest bond (to C)", "isotope": "14N", "quadrupole_coupling_size_MHz": 3.74, "highest_NQR_line_MHz": 3.14}, "Se": {"Vzz_1e21_V_per_m2": -67.9, "asymmetry": 0.82}}}, "ground_state": {"method": "r²SCAN+rVV10", "program": "dft", "energy_above_hull_meV_per_atom": 203, "magnetic_order": "none"}, "notes_on_the_results": {"notes": ["By Löwdin's projections, N's p orbital along the axis of Vzz holds 1.56 electrons, and the two across it 1.20 each on average. These counts move charge from anions to cations, so they compare only between sites with like neighbours, and to about 0.03 electron. In our tests such counts followed large changes of a gradient, but not always those of about 10%.", "Where the asymmetry is near 1, Vzz's sign and axis say little.", "The remaining notes are on the crystal's structure and ground state.", "Its volume ends 8% smaller than in the measured structure from which it began. The calculation leaves out thermal and zero-point expansion."]}, "run_times": {"this_property": ["r²SCAN+rVV10 single point with electric field gradients (46 atoms, 90 k-points): 18 s on 16 vCPUs (AMD EPYC).", "r²SCAN+rVV10 single point (46 atoms, 90 k-points): 21 s on 16 vCPUs (AMD EPYC).", "Together these used 10 vCPU-minutes."]}}